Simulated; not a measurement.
{"formula": "Rh4In3Sn", "space_group": "I4/mmm", "property": "Mössbauer parameters", "of": {"nucleus": "119Sn"}, "method": {"name": "r²SCAN", "program": "dft", "known_error": "In our tests its isomer shifts missed 27 measured ones by 0.12 mm/s on average, and its splittings were typically a quarter off, and too large for tin(II)."}, "notes": ["The parameters are for atoms at rest. Velocities are for the γ ray of 23.87 keV. The splitting has the sign of eQVzz, for the excited level's tabulated quadrupole moment Q of −132 mb (Stone, IAEA, INDC(NDS)-0833, 2021).", "The isomer shift is against CaSnO₃ or SnO₂, from the density at the nucleus by a straight line that is fitted to the measured shifts of 27 sites. How well it ranks similar crystals hasn't been tested.", "Spin–orbit coupling is left out, which can move the gradients at and beside In and Sn. In our tests it moved some heavy elements' by next to nothing, and Bi's in Bi₂Se₃ by over half."], "structure": {"cell": {"a": 4.384, "c": 13.756}, "sites": [["Rh", "8g", 0, 0.5, 0.122], ["In", "2a", 0, 0, 0], ["In", "4e", 0, 0, 0.2487], ["Sn", "2b", 0, 0, 0.5]], "relaxed_in": "r²SCAN", "starting_structure": "a calculated one from the Alexandria database"}, "values": {"sites": {"Sn": {"isomer_shift_mm_per_s": 1.28, "quadrupole_splitting_mm_per_s": 0.3, "Vzz_1e21_V_per_m2": -3.59, "asymmetry": 0, "Vzz_axis": "along c"}}}, "ground_state": {"method": "r²SCAN", "program": "dft", "energy_above_hull_meV_per_atom": 30, "magnetic_order": "none"}, "notes_on_the_results": {"notes": ["By Löwdin's projections, Sn's valence shell holds 1.17 s and 2.56 p electrons, of which the p orbital along the axis of Vzz holds 0.89 electrons, and the two across it 0.84 each on average. These counts move charge from anions to cations, so they compare only between sites with like neighbours, and to about 0.03 electron. In our tests an imbalance of under 0.2 electron followed the gradient poorly. In a few test crystals an s electron was worth about +3.6 mm/s of shift, and a p electron −0.4."]}, "run_times": {"this_property": ["r²SCAN single point with electric field gradients (8 atoms, 3,087 k-points): 17 s on 16 vCPUs (AMD EPYC).", "r²SCAN single point with electric field gradients (8 atoms, 1,600 k-points): 28 s on 4 vCPUs (AMD EPYC).", "r²SCAN single point (8 atoms, 800 k-points): 22 s on 4 vCPUs (AMD EPYC).", "Together these used 7.9 vCPU-minutes."]}}